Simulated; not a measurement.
{"formula": "Cs2PbCrBr6", "space_group": "I4/mmm", "property": "electric field gradients and quadrupole couplings", "method": {"name": "r²SCAN+U+rVV10 (U = 1 eV on Cr)", "program": "dft", "known_error": "In our tests on 74 crystals, none a known magnet or with a U, 83 quadrupole couplings lay typically 10% from the measured ones, but small ones can be far off, and in four salts with nearly degenerate d orbitals Fe's Mössbauer splittings were mostly 1.6 to 3 times too large."}, "notes": ["The gradients are for atoms at rest. Vzz is the tensor's principal value of largest size. A coupling is the size of eQVzz/h, for the isotope's tabulated quadrupole moment Q (Stone, IAEA, INDC(NDS)-0833, 2021). A site's number counts its element's sites in the structure's order.", "Spin–orbit coupling is left out, which can move the gradients at and beside Pb. In our tests it moved some heavy elements' by next to nothing, and Bi's in Bi₂Se₃ by over half.", "We haven't compared a gradient at Pb with measurement, so the known error doesn't cover it.", "The gradients are those of the magnetic state, whose order, uneven filling of the orbitals or slight distortion can give a site a gradient or an asymmetry that the structure's symmetry forbids. Where it makes a site's atoms differ, the largest is given. An NQR line leaves out the hyperfine field of that order, which would split it.", "The remaining notes are on the crystal's structure and ground state.", "In our tests on five chlorides and bromides, the gap in r²SCAN with a U was up to 1.5 eV too narrow.", "r²SCAN+U+rVV10 can choose the wrong magnetic order, or give one to a crystal that really has none.", "With a U, an order of the d orbitals can distort a crystal far more than it really does."], "caution": "The crystal's structure or ground state is in some doubt; see the notes after the results.", "structure": {"cell": {"a": 7.976, "c": 10.986}, "sites": [["Cs", "4d", 0, 0.5, 0.25], ["Pb", "2a", 0, 0, 0], ["Cr", "2b", 0, 0, 0.5], ["Br", "4e", 0, 0, 0.2693], ["Br", "8h", 0.2611, 0.2611, 0]], "relaxed_in": "r²SCAN+U+rVV10 (U = 1 eV on Cr)", "starting_structure": "a calculated one from the Alexandria database"}, "values": {"sites": {"Cs": {"Vzz_1e21_V_per_m2": -0.62, "asymmetry": 0.0, "isotope": "133Cs", "quadrupole_coupling_size_MHz": 0.052, "highest_NQR_line_MHz": 0.011}, "Pb": {"Vzz_1e21_V_per_m2": 15.2, "asymmetry": 0.0}, "Cr": {"Vzz_1e21_V_per_m2": 9.9, "asymmetry": 0.0, "isotope": "53Cr", "quadrupole_coupling_size_MHz": 35.9, "highest_NQR_line_MHz": 18.0}, "Br1": {"Vzz_1e21_V_per_m2": 25.3, "asymmetry": 0.0, "Vzz_axis": "along c (towards a neighbouring Cr)", "isotope": "79Br", "quadrupole_coupling_size_MHz": 189, "highest_NQR_line_MHz": 94.3}, "Br2": {"Vzz_1e21_V_per_m2": 20.2, "asymmetry": 0.01, "Vzz_axis": "at right angles to c (along its bonds to Cr and Pb)", "isotope": "79Br", "quadrupole_coupling_size_MHz": 151, "highest_NQR_line_MHz": 75.4}}}, "ground_state": {"method": "r²SCAN+U+rVV10", "program": "dft", "energy_above_hull_meV_per_atom": 34, "magnetic_order": "antiferromagnetic", "kind_of_order_is_decided_in_this_method": false}, "notes_on_the_results": {"notes": ["By Löwdin's projections, Br1's p orbital along the axis of Vzz holds 1.66 electrons, and the two across it 1.89 each on average; Br2's p orbital along the axis of Vzz holds 1.70 electrons, and the two across it 1.88 each on average. These counts move charge from anions to cations, so they compare only between sites with like neighbours, and to about 0.03 electron. In our tests such counts followed large changes of a gradient, but not always those of about 10%.", "The remaining notes are on the crystal's structure and ground state.", "The crystal's relaxation began in space group Fm-3m with 10 atoms in the primitive cell, and didn't keep that symmetry.", "The magnetic order is undecided, since the lowest states are too close to rank with confidence. The spins lie 7.9 Å or more apart and hardly couple, so they would be paramagnetic at all but the lowest temperatures.", "The electrons with a U may settle in several states, and this is the lowest that a search found in this cell."]}, "run_times": {"this_property": ["r²SCAN+U+rVV10 single point with electric field gradients, 2 runs (20 atoms, spin-polarised): 26 s (256 k-points) and 35 s (150 k-points) on 16 vCPUs.", "r²SCAN+U+rVV10 single point (20 atoms, 150 k-points, spin-polarised): 62 s on 16 vCPUs (Intel Xeon).", "Together these used 33 vCPU-minutes."]}}